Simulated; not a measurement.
{"formula": "Hf3ZrGe2", "space_group": "Fmm2", "property": "relaxed structure and formation energy", "method": {"name": "r²SCAN", "program": "dft", "known_error": "On alloys and other crystals with few anions or none in our tests, it missed measured formation enthalpies by 0.05 eV per atom and volumes by 1.5% on average. Its competing phases and elements may have used any of our builds. Put on one zero, their energies agreed within 0.13 meV per atom in nine of ten, but about one magnetic run in fifty ended in another state."}, "notes": ["A learned potential took the relaxation's first steps, and DFT finished it. No distortion of lower symmetry was looked for, except any that an order of spins or orbitals brings, so the crystal may be unstable against one.", "The values with spin–orbit coupling rest on a further run, with no atom moved. All the others leave it out.", "The hull is built from a list of measured and predicted phases of these elements, in the same method. Most of those were relaxed by a learned potential and then loosely by DFT, which in a few left the potential's cell as it was.", "In our tests the cohesive energies of 22 transition metals missed by 0.4 eV per atom on average, and a compound carries its elements' errors in proportion.", "The states at the Fermi level are averaged over about 0.1 eV.", "A label such as Hf1 counts that element's sites, in the structure's order.", "The formation energy is relative to hcp Hf, ω-Zr (lower in r²SCAN than its usual form) and diamond Ge.", "Our list of phases has no other structure of this formula, so none was compared."], "values": {"formation_energy_eV_per_atom": -0.737, "energy_above_hull_meV_per_atom": 3, "cohesive_energy_eV_per_atom": 6.16, "band_gap_eV": 0.0, "states_at_fermi_level_per_eV_per_atom": 0.42, "unenhanced_sommerfeld_coefficient_mJ_per_K2_per_mol_of_atoms": 0.98, "density_g_per_cm3": 11.01, "volume_Å3_per_atom": 19.41, "magnetic_order": "none", "formation_energy_with_spin_orbit_eV_per_atom": -0.738, "band_gap_with_spin_orbit_eV": 0.0, "states_at_fermi_level_with_spin_orbit_per_eV_per_atom": 0.42, "dimensions_of_bonding": 3, "is_polar": true, "nearest_neighbours_Å": {"Ge–Ge": 2.66, "Hf–Ge": 2.83, "Zr–Ge": 2.84}, "neighbours": {"Hf1": "4 Ge at 2.84 Å, 3 Zr (1 at 2.90 and 2 at 3.19 Å) and 8 Hf (4 at 3.36 and 4 at 3.54 Å)", "Hf2": "4 Ge at 2.83 Å, 7 Hf at 2.92 to 3.54 Å and 4 Zr (2 at 3.36 and 2 at 3.54 Å)", "Zr": "4 Ge at 2.84 Å and 11 Hf at 2.90 to 3.54 Å", "Ge": "2 Ge at 2.66 Å, 6 Hf (4 at 2.83 and 2 at 2.84 Å) and 2 Zr at 2.84 Å"}, "lowest_mixture_of_other_formulas": [{"formula": "Hf2Ge", "space_group": "I4/mcm", "share_of_atoms": 0.75, "formation_energy_eV_per_atom": -0.718, "structure_is_from": "the Materials Project"}, {"formula": "Zr2Ge", "space_group": "I4/mcm", "share_of_atoms": 0.25, "formation_energy_eV_per_atom": -0.806, "structure_is_by_analogy": true}], "energy_above_that_mixture_meV_per_atom": 3}, "structure": {"cell": {"a": 5.31, "b": 9.38, "c": 9.35}, "sites": [["Hf", "4a", 0, 0, 0], ["Hf", "8c", 0, 0.1558, 0.3454], ["Zr", "4a", 0, 0, 0.6897], ["Ge", "8b", 0.25, 0.25, 0.0951]], "relaxed_in": "r²SCAN", "before_relaxation": {"source": "a calculated one from the Open Quantum Materials Database", "space_group": "Fmm2", "cell": {"a": 5.331, "b": 9.398, "c": 9.376}, "sites": [["Hf", "4a", 0, 0, 0], ["Hf", "8c", 0, 0.156, 0.3446], ["Zr", "4a", 0, 0, 0.689], ["Ge", "8b", 0.25, 0.25, 0.0943]]}}, "notes_on_the_results": {"notes": ["The relaxed crystal is itself among the listed phases, one from OQMD.", "No lower state came from starting with parallel spins."]}, "run_times": {"relaxation_and_ground_state": ["The learned potential PET-MAD, first guess at the structure, which DFT may not use (6 atoms): 10 s on 4 vCPUs (AMD EPYC).", "r²SCAN single point, 5 runs (6 atoms): from 14 s (96 k-points, spin-polarised) to 34 s (7×7×7 k-mesh, spin-polarised, light settings) on 4 vCPUs, summing to 2.1 min.", "r²SCAN relaxation (6 atoms, 7×7×7 k-mesh, 5 steps): 25 s on 4 vCPUs (AMD EPYC).", "r²SCAN relaxation (6 atoms, 768 k-points, 4 steps): 13 s on 16 vCPUs (AMD EPYC).", "r²SCAN single point with band energies (6 atoms, 360 k-points, bands at 313 k-points): 16 s on 16 vCPUs (AMD EPYC).", "r²SCAN single point with density of states (6 atoms, 6×6×6 k-mesh, 12×12×12 k-mesh for the density of states): 29 s on 4 vCPUs (AMD EPYC).", "r²SCAN+SOC single point with density of states (6 atoms, 6×6×6 k-mesh, 12×12×12 k-mesh for the density of states): 36 s on 16 vCPUs (AMD EPYC).", "Together these used 30 vCPU-minutes."]}}